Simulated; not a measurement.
{"formula": "AgSbF6", "space_group": "P4_2/mcm", "property": "Mössbauer parameters", "of": {"nucleus": "121Sb"}, "method": {"name": "r²SCAN", "program": "dft", "known_error": "In our tests its isomer shifts missed 16 measured ones by 0.5 mm/s on average, and its quadrupole couplings missed 83 measured ones of various elements, three of them Sb's, by 10% in the median."}, "notes": ["The parameters are for atoms at rest. Velocities are for the γ ray of 37.13 keV. The coupling is eQVzz, for the ground level's tabulated quadrupole moment Q of −543 mb (Stone, IAEA, INDC(NDS)-0833, 2021).", "The isomer shift is against InSb, from the density at the nucleus by a straight line that is fitted to the measured shifts of 16 sites. In our tests that line put InSb itself at +0.47 mm/s, and not at zero. How well it ranks similar crystals hasn't been tested.", "Spin–orbit coupling is left out, which can move the gradients at and beside Sb. In our tests it moved some heavy elements' by next to nothing, and Bi's in Bi₂Se₃ by over half.", "The remaining notes are on the crystal's structure and ground state.", "r²SCAN puts Cu's and Ag's filled d levels too high, so such a compound's gap is typically 1 to 2 eV too narrow, and can close."], "structure": {"cell": {"a": 4.993, "c": 9.352}, "sites": [["Ag", "2b", 0, 0, 0.25], ["Sb", "2c", 0.5, 0.5, 0], ["F", "4i", 0.2308, 0.2308, 0], ["F", "8o", 0.3083, 0.3083, 0.3579]], "relaxed_in": "r²SCAN", "starting_structure": "a calculated one from the Open Quantum Materials Database"}, "values": {"sites": {"Sb": {"isomer_shift_mm_per_s": 9.72, "quadrupole_coupling_mm_per_s": -0.69, "Vzz_1e21_V_per_m2": 1.58, "asymmetry": 0.45, "Vzz_axis": "along c"}}}, "ground_state": {"method": "r²SCAN", "program": "dft", "energy_above_hull_meV_per_atom": 0, "magnetic_order": "none"}, "notes_on_the_results": {"notes": ["By Löwdin's projections, Sb's valence shell holds 0.88 s and 1.45 p electrons, of which the p orbital along the axis of Vzz holds 0.48 electrons, and the two across it 0.48 each on average. These counts move charge from anions to cations, so they compare only between sites with like neighbours, and to about 0.03 electron. In our tests an imbalance of under 0.2 electron followed the gradient poorly. In a few test crystals an s electron was worth about −19 mm/s of shift, and a p electron +1."]}, "run_times": {"this_property": ["r²SCAN single point with electric field gradients (16 atoms, 192 k-points): 14 s on 4 vCPUs (Intel Xeon).", "r²SCAN single point (16 atoms, 192 k-points): 31 s on 4 vCPUs (Intel Xeon).", "Together these used 3.0 vCPU-minutes."]}}